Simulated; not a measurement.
{"formula": "C14H24FeKN8", "space_group": "I4/m", "property": "refractive index and optical absorption", "method": {"name": "r²SCAN+rVV10 by independent particles, moved to HSE06's gap, without excitons, local fields, phonons or spin–orbit coupling", "program": "dft", "known_error": "We have no test on magnets, and in our tests on 54 other crystals with direct gaps over 1.2 eV, it missed the refractive index measured below the gap by 3% on average."}, "notes": ["HSE06 can open a false gap in a magnetic chalcogenide, pnictide or intermetallic compound of V, Cr, Fe, Co or Ni that is really a metal, or make a real gap far too wide: in one of our tests three times the measured one.", "The onsets share the error of HSE06's gap. In our tests on 44 magnetic insulators of 3d metals, HSE06 missed the measured gap, mostly an edge of absorption, by 0.7 eV on average, and was usually too wide.", "The remaining notes are on the crystal's structure and ground state.", "Without a U, the gap in r²SCAN+rVV10 of a compound with moments on an open d shell can be several times too narrow.", "r²SCAN+rVV10 can choose the wrong magnetic order, or give one to a crystal that really has none."], "caution": "Some of these results are doubtful; see the notes after them.", "values": {"refractive_index_at_long_wavelengths": 1.61, "electronic_permittivity": 2.61, "refractive_index_at_589_nm": 1.63, "refractive_index_at_589_nm_by_polarisation": {"across c": 1.63, "along c": 1.64}, "birefringence_at_long_wavelengths": 0.009, "birefringence_at_589_nm": 0.011, "abbe_number": 49, "onset_of_direct_absorption_at_1_per_μm_eV": 4.74, "onset_above_band_gap_eV": 1.61, "onset_of_direct_absorption_at_10_per_μm_eV": 4.79, "direct_absorption_at_589_nm_per_μm": 0, "efficiency_of_an_ideal_solar_cell_0.5_μm_thick_by_direct_absorption_percent": 0.1}, "structure": {"cell": {"a": 8.65, "c": 11.975}, "sites": [["K", "2a", 0, 0, 0], ["Fe", "2b", 0, 0, 0.5], ["C", "4e", 0, 0, 0.3386], ["C", "8h", 0.3206, 0.3683, 0], ["C", "16i", 0.0818, 0.614, 0.1779], ["N", "4d", 0, 0.5, 0.25], ["N", "4e", 0, 0, 0.2413], ["N", "8h", 0.214, 0.2855, 0], ["H", "16i", -0.0028, 0.6682, 0.1232], ["H", "16i", 0.0523, 0.3324, 0.3707], ["H", "16i", 0.1358, 0.7, 0.2314]], "relaxed_in": "r²SCAN+rVV10", "starting_structure": "a measured one from the Crystallography Open Database"}, "ground_state": {"method": "r²SCAN+rVV10", "program": "dft", "energy_above_hull_meV_per_atom": 189, "magnetic_order": "ferromagnetic", "kind_of_order_is_decided_in_this_method": false}, "notes_on_the_results": {"notes": ["Every transition is moved up by 2.18 eV, which makes the least direct gap 3.13 eV, as in HSE06. That is also its band gap.", "The transition across r²SCAN+rVV10's least direct gap, at Γ, is forbidden or nearly so: its Kane energy 2|p|²/m is under 0.01 eV. No transition at that point up to 3.0 eV higher has a mean Kane energy of 1 eV.", "Direct absorption that is under 1 per μm, but can still matter in a thick piece, begins at the least direct gap of 3.13 eV.", "Some polarisation reaches 1 per μm at 4.73 eV, and each has done so by 5.53 eV. But they don't all reach it at once until 5.91 eV. By axis, it is first reached at 4.79 eV across c and 4.73 eV along c.", "Up to 10 eV, the mean ε₂, smoothed by 0.1 eV, has 5 peaks, of which the lowest in energy and the most prominent are 0.64 at 4.9 eV, 2.9 at 8.0 eV, 2.2 at 8.6 eV and 2.5 at 9.2 eV.", "Sunlight (AM1.5G) offers 1.3 mA/cm² above the band gap of 3.13 eV, of which a film 500 nm thick on a mirror, with no reflection at its front, absorbs 0.0. With only the radiative loss of a perfect absorber with that gap, a film's efficiency would be 0.1%. That is as uncertain as the absorption near the edge.", "The shift exceeds the gap that it corrects, so the strength of the absorption near the edge is uncertain. Where that absorption is strong, the index is uncertain too, even at long wavelengths. In a magnet one shift for all transitions is crude, and those within an ion's own shell, which colour many such crystals, are missing. Its magnetic order, with its orbitals, has less symmetry than the given structure, and so adds to any difference between polarisations. Domains, or warmth, would average that part out.", "The order of its spins splits polarisations that the given structure makes alike, so the spread of the onsets is unsure, and the birefringence may owe something to that order.", "The remaining notes are on the crystal's structure and ground state.", "Its volume ends 6% smaller than in the measured structure from which it began.", "The magnetic order is undecided, since the lowest states are too close to rank with confidence. The spins lie 8.6 Å or more apart and hardly couple, so they would be paramagnetic at all but the lowest temperatures.", "A distortion to a lower symmetry shifts atoms by up to 0.05 Å, which is averaged out in the structure that is given."]}, "run_times": {"this_property": ["HSE06 single point with band energies (48 atoms, 16 k-points, bands at 4 k-points, spin-polarised): 55 s on 16 vCPUs (AMD EPYC).", "r²SCAN+rVV10 single point with independent-particle optics (48 atoms, 96 k-points, 190 bands, k·p interpolation between the k-points, spin-polarised): 1.9 min on 16 vCPUs (AMD EPYC).", "r²SCAN+rVV10 single point with independent-particle optics (48 atoms, 96 k-points, 1 k-point for the optics, 62 empty bands, spin-polarised): 88 s on 16 vCPUs (AMD EPYC).", "Together these used 69 vCPU-minutes."]}}